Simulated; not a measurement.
{"formula": "SrAmO4", "space_group": "Pbcm", "property": "relaxed structure and formation energy", "method": {"name": "r²SCAN", "program": "dft", "known_error": "On compounds of Pa to Cm in our tests, with or without rVV10, it missed over 50 measured formation enthalpies by 0.07 to 0.08 eV per atom and 147 volumes by 2.2% on average."}, "notes": ["DFT took every step of the relaxation. No distortion of lower symmetry was looked for, except any that an order of spins or orbitals brings, so the crystal may be unstable against one.", "The values with spin–orbit coupling rest on a further run, with no atom moved and the spins started along c. All the others leave it out. With Pa to Cm we haven't tested the coupling's effect on the formation energy against measurement, and it can differ much between functionals and between programs.", "The hull is built from a list of measured and predicted phases of these elements, in the same method. Most of those were relaxed by a learned potential and then loosely by DFT, which in a few left the potential's cell as it was.", "In our tests the cohesive energies of Th to Cm missed by up to 1 eV per atom.", "The density takes Am's mass number as 243.", "A label such as O1 counts that element's sites, in the structure's order.", "Nearly all the compounds of Am from which the hull is built are copies of like elements' compounds, so a missing competing phase is likelier than usual.", "A partly filled 5f shell has several states in r²SCAN, and a calculation can end in one that is up to 0.1 eV per atom above the lowest, with another gap and another ranking of the magnetic orders. In our tests against measurement, r²SCAN bound trivalent americium too weakly, by about 0.8 eV for each Am atom, and tetravalent by 0.4. So it can make americium divalent where it really isn't.", "The moments on americium are the spins alone, without the orbital moment, which opposes the spin and is usually as large or larger. The real moments on americium, and their order, may be quite different, or they may vanish.", "Americium has no stable isotope, so this crystal is radioactive.", "r²SCAN can choose the wrong magnetic order, or give one to a crystal that really has none."], "structure": {"cell": {"a": 5.375, "b": 8.003, "c": 8.103}, "sites": [["Sr", "4d", 0.4661, 0.2019, 0.25], ["Am", "4a", 0, 0, 0], ["O", "4c", 0.172, 0.25, 0], ["O", "4d", 0.1369, 0.5432, 0.25], ["O", "8e", 0.3018, 0.5766, 0.579]], "relaxed_in": "r²SCAN", "before_relaxation": {"source": "a guess, made by putting other elements into another crystal's structure, with its cell estimated from like compounds, by learned potentials and a fit to DFT's volumes", "left_out_as_compressed": true, "compared_with": "the relaxed cell, which is over 3% larger"}}, "values": {"formation_energy_eV_per_atom": -2.619, "energy_above_hull_meV_per_atom": 26, "cohesive_energy_eV_per_atom": 5.19, "band_gap_eV": 0.25, "gap_is_direct": true, "least_direct_gap_eV": 0.25, "density_g_per_cm3": 7.52, "volume_Å3_per_atom": 14.52, "magnetic_order": "ferromagnetic", "kind_of_order_is_decided_in_this_method": true, "net_moment_μB_per_formula_unit": 3.0, "formation_energy_with_spin_orbit_eV_per_atom": -2.754, "band_gap_with_spin_orbit_eV": 0.28, "dimensions_of_bonding": 3, "is_polar": false, "nearest_neighbours_Å": {"Am–O": 1.85, "Sr–O": 2.48}, "neighbours": {"Sr": "10 O (7 at 2.48 to 2.77 and 3 at 3.11 to 3.25 Å) [1 more O at 3.48 Å]", "Am": "6 O (2 at 1.85, 2 at 2.18 and 2 at 2.20 Å, the nearest two 180° apart) [AmO₆ octahedron, uneven bonds, angles 86 to 94°]", "O1": "2 Am at 2.20 Å (130° apart) and 2 Sr at 2.60 Å", "O2": "2 Am at 2.18 Å (136° apart) and 2 Sr at 2.48 and 3.25 Å", "O3": "1 Am at 1.85 Å and 3 Sr (1 at 2.57, 1 at 2.77 and 1 at 3.11 Å)"}, "shortest_distances_of_other_pairs_Å": {"Sr–Am": 3.6}, "lowest_mixture_of_other_formulas": [{"formula": "Sr5Am5O18", "space_group": "P-1", "share_of_atoms": 0.933, "formation_energy_eV_per_atom": -2.832, "structure_is_by_analogy": true}, {"formula": "O2", "space_group": "C2/m", "share_of_atoms": 0.067, "formation_energy_eV_per_atom": -0.028, "structure_is_from": "the Materials Project"}], "energy_above_that_mixture_meV_per_atom": 26}, "notes_on_the_results": {"notes": ["Through its 10 O, Sr shares faces with 4 Sr, edges with 2 Sr and 6 Am, and corners with 2 Am. Through its 6 O, Am shares edges with 6 Sr, and corners with 2 Sr and 4 Am (Am–O–Am 130 to 136°).", "The formation energy is relative to fcc Sr (ferromagnetic in r²SCAN, unlike the real metal; the moments lower that metal by about 8 meV per Sr atom), distorted double hcp Am (antiferromagnetic in r²SCAN, unlike the real metal) and O₂ molecules.", "Another structure of this formula, one built by analogy with a form of SrUO₄, in space group R-3m, lies 10 meV per atom above the crystal.", "The relaxed crystal is itself among the listed phases, one built by analogy with a form of SrUO₄.", "The band gap is direct, at the zone-boundary point k = (0.5, 0, 0). Both edges of the gap belong to the majority spin. r²SCAN puts the filled 5f levels of americium too high and the empty ones too low, so the real gap may be much wider than r²SCAN's, as it was by 1.5 to 2 eV in our tests of three dioxides. Here k is in the reciprocal axes of the conventional cell.", "Spin–orbit coupling changes the gap by at most a third, and on average narrows the direct gaps by under a third of the least one, so the bands are taken not to be inverted by it."]}, "run_times": {"relaxation_and_ground_state": ["r²SCAN single point, 6 runs (24 atoms): from 20 s (45 k-points, light settings) to 60 s (45 k-points, spin-polarised) on 4 vCPUs (AMD EPYC), summing to 3.4 min.", "r²SCAN single point, 42 runs (spin-polarised): from 9 s (24 atoms, 54 k-points, light settings) to 2.5 min (48 atoms, 24 k-points, light settings) on 16 vCPUs, summing to 48 min.", "r²SCAN relaxation, 2 runs (24 atoms, spin-polarised): 44 s (54 k-points, 2 steps) and 2.6 min (72 k-points, 13 steps) on 16 vCPUs.", "r²SCAN single point with band energies, 4 runs (24 atoms, spin-polarised): from 28 s (45 k-points, bands at 14 k-points) to 2.8 min (128 k-points, bands at 102 k-points) on 16 vCPUs (Intel Xeon), summing to 6.5 min.", "r²SCAN+SOC single point with band energies, 2 runs (24 atoms, 45 k-points): 3.4 min (bands at 14 k-points) and 23 min (with a search for the band edges over many further k-points) on 16 vCPUs.", "Together these used 23 vCPU-hours."]}}